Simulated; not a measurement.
{"formula": "C15H11NO4S", "space_group": "P-1", "property": "effective masses", "method": {"name": "r²SCAN+rVV10 without spin–orbit coupling or phonons, as the bare bands' conductivity masses, averaged over each edge's carriers at 300 K", "program": "The DFT code and BoltzTraP2 26.3.1"}, "notes": ["A carrier's mass is the harmonic mean over directions.", "The distance to the next band is the least at one k-point, among the states within 0.1 eV of the edge.", "Values are capped at 50 mₑ. A heavier mass is only rough, and the interpolation's noise can make it far too light.", "Coordinates of k are in the reciprocal axes of the conventional cell.", "The remaining notes are on the crystal's structure and ground state.", "In a crystal of molecules, the gap in r²SCAN+rVV10 was typically 35 to 45% narrower than by G₀W₀ in our tests."], "caution": "Some of these results are doubtful; see the notes after them.", "values": {"electron_mass_mₑ": 5.2, "electron_masses_by_direction_mₑ": {"at 3° from [011]": 2.1, "at 14° from [01−1]": 14, "at 13° from the normal to the bc plane": 29}, "electron_density_of_states_mass_mₑ": 5.6, "effective_density_of_conduction_states_at_300_K_per_cm3": 3.3e+20, "conduction_bottom_at": "zone-boundary point k = (0, 0.5, −0.5)", "distance_to_the_next_conduction_band_eV": 0.1, "hole_mass_mₑ": 9.8, "hole_masses_by_direction_mₑ": {"at 8° from [1−1−1]": 4.8, "at 17° from the normal to the bc plane": 12, "at 11° from [01−1]": "over 50"}, "hole_density_of_states_mass_mₑ": 11, "effective_density_of_valence_states_at_300_K_per_cm3": 8.9e+20, "valence_top_at": "near k = (0.58, −0.31, 0.03)", "distance_to_the_next_valence_band_eV": 0.0}, "structure": {"cell": {"a": 8.526, "b": 8.825, "c": 9.688, "alpha": 97, "beta": 115.42, "gamma": 104.34}, "sites": [["C", "2i", 0.0039, 0.2919, 0.2452], ["C", "2i", 0.0715, 0.3721, 0.16], ["C", "2i", 0.1173, 0.6667, 0.6975], ["C", "2i", 0.1374, 0.093, 0.2264], ["C", "2i", 0.154, 0.5215, 0.708], ["C", "2i", 0.1664, 0.9537, 0.2699], ["C", "2i", 0.1738, 0.3116, 0.0963], ["C", "2i", 0.2007, 0.7749, 0.6342], ["C", "2i", 0.2023, 0.1616, 0.1303], ["C", "2i", 0.2601, 0.8803, 0.2131], ["C", "2i", 0.2743, 0.4877, 0.6576], ["C", "2i", 0.2937, 0.0824, 0.0719], ["C", "2i", 0.3188, 0.7378, 0.583], ["C", "2i", 0.3223, 0.9437, 0.1128], ["C", "2i", 0.3572, 0.5943, 0.5948], ["H", "2i", 0.039, 0.4792, 0.1321], ["H", "2i", 0.091, 0.4351, 0.7553], ["H", "2i", 0.1119, 0.9062, 0.3442], ["H", "2i", 0.1724, 0.8875, 0.6261], ["H", "2i", 0.287, 0.7729, 0.2467], ["H", "2i", 0.3414, 0.1319, -0.0054], ["H", "2i", 0.3854, 0.8219, 0.5361], ["H", "2i", 0.3869, 0.344, 0.929], ["H", "2i", 0.3946, 0.8831, 0.0694], ["H", "2i", 0.4509, 0.567, 0.5562], ["H", "2i", 0.4189, 0.5765, 0.0885], ["O", "2i", 0.0392, 0.1578, 0.2808], ["O", "2i", 0.1589, 0.1779, 0.6344], ["O", "2i", 0.2332, 0.3818, 0.0145], ["O", "2i", 0.4355, 0.293, 0.6013], ["N", "2i", 0.4574, 0.3319, 0.8671], ["S", "2i", 0.3269, 0.3065, 0.6793]], "relaxed_in": "r²SCAN+rVV10", "starting_structure": "a measured one from the Crystallography Open Database"}, "ground_state": {"method": "r²SCAN+rVV10", "program": "dft", "energy_above_hull_meV_per_atom": 240, "magnetic_order": "none"}, "notes_on_the_results": {"notes": ["Holes, whose edge lies at a point near k = (0.58, −0.31, 0.03): 4.82 mₑ at 8° from [1−1−1], 12.0 at 17° from the normal to the bc plane and 70 at 11° from [01−1], with a harmonic mean of 9.83. Their density-of-states mass, with all bands and valleys, is 10.8 mₑ. At the edge's own wavevector, the next band lies 0.20 eV lower. Among the states within 0.1 eV of the edge, that vertical distance falls to zero.", "HSE06 puts the valence top at zone-boundary point k = (0.5, 0, 0), so the holes' masses may differ from these.", "The remaining notes are on the crystal's structure and ground state.", "Its volume ends 6% smaller than in the measured structure from which it began. The calculation leaves out thermal and zero-point expansion."], "on_the_method": {"known_error": "We have no test on crystals of molecules or on bands as narrow as its electrons' and holes', whose masses depend strongly on the functional, and whose real carriers often hop as small polarons."}}, "run_times": {"this_property": ["r²SCAN+rVV10 single point with band energies, 7 runs (64 atoms, 3×3×3 k-mesh): from 13 s (bands at 1 k-point) to 86 s (bands at 320 k-points) on 16 vCPUs, summing to 5.2 min.", "BoltzTraP2, band interpolation and Boltzmann transport (64 atoms, 7 bands, 634 irreducible k-points): 24 s on 4 vCPUs (AMD EPYC).", "Together these used 85 vCPU-minutes."]}}